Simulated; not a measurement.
{"property": "adsorption energy", "adsorbate": "MeOH", "adsorbate_name": "methanol", "adsorbate_formula": "CH4O", "surface": "W(110), with half a layer of O in threefold hollows (2×1)", "series": ["Adsorption of water and the alcohols, ROH, on W(110), with half a layer of O in threefold hollows (2×1), changing the group R", "Adsorption of MeOH on metals with adsorbed O, changing the metal, with its usual cover of O"], "definition": "The energy of the slab with one adsorbate, less those of the relaxed clean slab and the free adsorbate, so that a negative one means binding. It has no zero-point, thermal or spin–orbit term.", "method": "Plane-wave PAW DFT, with a dipole correction and Gaussian smearing of 0.2 eV, extrapolated to none. r²SCAN+rVV10 relaxed the slabs at a cutoff of 570 eV with a Γ-centred 3×3 mesh. rev-vdW-DF2, vdW-DF2 and RPBE each relaxed the lowest structure and its references again, with no search of its own (so a looser form may be lower in it) and with the slab scaled to its own lattice, at 510 eV (570 for vdW-DF2). The free adsorbate is in a box, at Γ with 0.01 eV of smearing. The DFT code's cutoffs are the middle of a smooth edge, and its single points have its search for lower electronic states. The slab's runs have no spin.", "slab": "The slab was cut from the bulk crystal, with 4 atomic layers. The lowest 2 are held at the bulk's places. Its cell has 64 W and 8 O, and one adsorbate on one side, which is 0.88 per nm².", "search": "The learned potential PET-MAD with D3 and another learned potential proposed poses from 208 starts and 48 further moves. DFT took a few steps in 10 trials, and went on to relax 4. The search was for the whole molecule, and didn't look for its reactions, whose products may lie much lower. Starts were put in contact, so a barrier may lie between the gas and a structure here.", "known_errors": "This sort of face wasn't checked against measurements. On others r²SCAN+rVV10 mostly bound small adsorbates too strongly, with mean errors of 23% for atoms, radicals and CO on bare metals, 31% for other molecules there and 41% on bare conducting compounds. Against the RPA on its own structures, on Cu, Ru, Mo and TiN, r²SCAN+rVV10 bound molecules more strongly by 0.42 eV on average (44%, in 38 cases), and atoms and radicals by 0.45 eV (12%, in 17). rev-vdW-DF2 did so by 21% and 13%. In 70 random cases, two searches that were at least as thorough as this one differed by over 0.05 eV in five (by up to 1.2 eV, or about 50%), and in a sixth only one of them found a minimum with the molecule whole. So a lower structure is missed in a few per cent or more. In 25 cases, 1.3 to 2 times the area moved the energy by 0.02 eV on average (1%), and 0.19 at most. On ten metallic faces two more held layers moved CO's and O's energies by 0.06 eV on average (2%), and by 0.13 at most.", "adsorption_energy_eV": {"r²SCAN+rVV10": -0.95, "rev-vdW-DF2": -0.82, "vdW-DF2": -0.69, "RPBE": -0.18}, "agreement": "The 4 functionals agree on the sign. They span 0.77 eV, or 81% of r²SCAN+rVV10's value.", "in_r²SCAN+rVV10": {"geometry": {"about": "A bond here is a distance within 0.4 Å of the sum of two covalent radii, or 0.3 Å with H.", "binding": "Its O is bonded to 1 W of the surface.", "bonds_to_the_surface": {"adsorbate O (which had bonds to 1 C and 1 H) to surface W (which had 1 O among its neighbours)": {"ang": [2.26], "bond_index_ICOBI": [0.29]}}, "height_of_its_lowest_O_over_the_outermost_O_ang": 1.17, "its_most_changed_bonds_free_and_adsorbed_ang": {"C–O": [[1.42, 1.443]], "O–H": [[0.96, 0.975]], "C–H": [[1.095, 1.09], [1.095, 1.092], [1.088, 1.087]]}, "angles_free_and_adsorbed_deg": {"at its bonded O": [[108.1], [111.4]]}, "largest_move_in_the_slab_but_for_H_ang": {"O": 0.15}, "shortest_distance_to_its_periodic_images_ang": 8.96}, "parts_of_the_energy_eV": {"straining_the_slab": 0.22, "straining_the_adsorbate": 0.04, "joining_the_two_in_those_shapes": -1.21}, "rVV10's_term_within_the_whole_eV": -0.26, "bader_charges_e": {"net_on_the_adsorbate's_atoms": 0.06, "at_its_closest_bonds_before_and_after": {"adsorbate O (which had bonds to 1 C and 1 H)": [-1.11, -1.18], "surface W (which had 1 O among its neighbours)": [0.38, 0.54]}}, "dipole_of_the_free_adsorbate_debye": 1.6, "work_function_clean_and_covered_eV": [5.13, 4.3], "d_band_centre_of_the_clean_site_from_the_fermi_level_eV": {"W": -0.18}, "vibrations": {"about": "Harmonic and unscaled. The slab is fixed. Modes against the surface are rough, and those under 100 cm⁻¹ aren't listed.", "free_per_cm": [3829, 3113, 3035, 2982, 1507, 1494, 1472, 1373, 1172, 1082, 1041, 301], "adsorbed_per_cm": [3566, 3152, 3106, 3018, 1490, 1485, 1459, 1326, 1167, 1101, 997, 630, 299, 224, 170, 154, 101], "change_of_zero_point_energy_on_adsorption_eV": 0.07}, "other_relaxed_structures": [{"binding": "Its O is bonded to 2 W of the surface.", "closest_bonds": ["adsorbate O (which had bonds to 1 C and 1 H) to surface W (which had 2 O among its neighbours), 2.42 Å", "adsorbate O (which had bonds to 1 C and 1 H) to surface W (which had 1 O among its neighbours), 2.43 Å"], "energy_from_the_same_zero_eV": -0.91}, {"binding": "Its O is bonded to 1 W of the surface.", "closest_bonds": ["adsorbate O (which had bonds to 1 C and 1 H) to surface W (which had 1 O among its neighbours), 2.27 Å"], "energy_from_the_same_zero_eV": -0.91}], "structure": {"about": "In Å, from the slab's nearest atom, with z along the outward normal.", "cell_ang": [[10.951, 0.0, 0.0], [-3.65, 10.325, 0.0], [0.0, 0.0, 25.0]], "adsorbate": ["C -2.12 -2.27 2.01", "O -1.81 -1.16 1.14", "H -1.40 -3.08 1.86", "H -2.09 -1.91 3.04", "H -3.13 -2.60 1.77", "H -0.98 -0.72 1.40"], "nearest_atoms_of_the_slab": ["O 0.00 0.00 0.00", "W -1.59 -0.96 -1.10", "O -4.68 -2.67 -0.03", "O 0.78 -2.66 -0.02", "W -3.28 -3.61 -1.19", "W -0.65 -3.51 -1.24", "O -3.77 -5.25 -0.03", "W -4.20 -1.02 -1.19", "W 1.29 -1.01 -1.19", "O -1.02 2.50 -0.04", "W 0.40 1.58 -1.20", "W -2.46 1.67 -1.24"]}}, "as_the_other_functionals_relaxed_it": {"rev-vdW-DF2": {"lattice_longer_by_percent": 0.3, "bond_from_its_O_to_W_ang": 2.27}, "vdW-DF2": {"lattice_longer_by_percent": 2.7, "bond_from_its_O_to_W_ang": 2.38}, "RPBE": {"lattice_longer_by_percent": 1.1, "bond_from_its_O_to_W_ang": 2.44}}, "orbital_levels_from_the_vacuum_eV": {"about": "An empty level within 1.2 eV of the vacuum is left out.", "r²SCAN+rVV10": {"free_adsorbate": {"highest_filled": -6.6}}}, "runs_below": "They are those on the slab with its adsorbate, and any that ran out of memory. The references' had like inputs, and are left out with their warnings. The first steps were stopped after six on purpose, which the DFT code can call a failure.", "run_times": ["relaxations with a learned potential, and not DFT (78 atoms): 17 s on one shared H100.", "search for poses with the learned potential PET-MAD-S 1.6.0 and D3 (78 atoms): 1,184 s on 16 vCPUs (AMD EPYC).", "r²SCAN+rVV10 first steps from several poses in the DFT code, 3 runs (78 atoms): 787 to 1,523 s each on 8 vCPUs (AMD EPYC).", "r²SCAN+rVV10 relaxation, 4 runs (78 atoms): 270 to 691 s each on 8 vCPUs (AMD EPYC).", "r²SCAN+rVV10 forces at displaced structures, for vibrations, in the DFT code (78 atoms): 5,078 s on 8 vCPUs (AMD EPYC).", "run in the DFT code that needed more memory, 2 runs: 485 to 643 s each on 8 vCPUs (AMD EPYC).", "r²SCAN+rVV10 single point (78 atoms): 479 s on 16 vCPUs (AMD EPYC).", "r²SCAN+rVV10 single point, 3 runs (78 atoms): 569 to 694 s each on 8 vCPUs (AMD EPYC).", "rev-vdW-DF2 relaxation (78 atoms): 596 s on 8 vCPUs (AMD EPYC).", "rev-vdW-DF2 single point (78 atoms): 162 s on 8 vCPUs (AMD EPYC).", "vdW-DF2 relaxation (78 atoms): 840 s on 8 vCPUs (AMD EPYC).", "vdW-DF2 single point (78 atoms): 306 s on 8 vCPUs (Intel Xeon).", "RPBE relaxation (78 atoms): 975 s on 8 vCPUs (AMD EPYC).", "RPBE single point (78 atoms): 145 s on 8 vCPUs (AMD EPYC)."]}